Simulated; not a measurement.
{"formula": "KZnNpSe3", "space_group": "Cmcm", "property": "Bader charges", "method": {"name": "r²SCAN+rVV10, with Bader's analysis of the density", "program": "our DFT code", "known_error": "In our tests on over 100 crystals, our DFT code's and VASP's mean charges of an element differed by 0.01 e in the median, and by about 0.3 e at most, in perchlorates, where our DFT code's match a calculation with all the electrons."}, "notes": ["A Bader charge is not an oxidation state: in a salt it's usually smaller, and in an alloy it also counts how the atoms share the space.", "Our own script averages the atoms' charges, and gives any maximum of the density on a bond between two like atoms of a non-metal or metalloid to those atoms.", "The values leave out spin–orbit coupling.", "The remaining notes are on the crystal's structure and ground state.", "A partly filled 5f shell has several states in r²SCAN, and a calculation can end in one that is up to 0.1 eV per atom above the lowest, with another gap and another ranking of the magnetic orders.", "The ground state's moments on neptunium are the spins alone, without the orbital moments that spin–orbit coupling brings. The real moments on neptunium, and their order, may be quite different, or they may vanish.", "r²SCAN puts the filled 5f levels of neptunium too high and the empty ones too low, so the real gap may be much wider than r²SCAN's.", "The ground state's two gaps alone don't show whether spin–orbit coupling has inverted the bands.", "With spin–orbit coupling a gap in r²SCAN+rVV10 is usually too narrow, unless the bands are inverted, so it needn't be nearer the real one than the gap without.", "r²SCAN+rVV10 can choose the wrong magnetic order, or give one to a crystal that really has none."], "caution": "The crystal's structure or ground state is in some doubt; see the notes after the results.", "values": {"mean_charges_e": {"K": 0.83, "Zn": 0.7, "Np": 1.78, "Se": -1.1}, "mean_basin_volumes_Å3": {"K": 21.7, "Zn": 14.4, "Np": 21.7, "Se": 36.6}}, "structure": {"cell": {"a": 4.192, "b": 14.322, "c": 11.179}, "sites": [["K", "4c", 0, 0.2542, 0.25], ["Zn", "4c", 0, 0.5388, 0.25], ["Np", "4a", 0, 0, 0], ["Se", "4c", 0, 0.9338, 0.25], ["Se", "8f", 0, 0.3676, 0.5696]], "relaxed_in": "r²SCAN+rVV10", "starting_structure": "a calculated one from the Alexandria database"}, "ground_state": {"method": "r²SCAN+rVV10", "program": "our DFT code", "energy_above_hull_meV_per_atom": 24, "magnetic_order": "ferromagnetic", "kind_of_order_is_decided_in_this_method": false}, "notes_on_the_results": {"notes": ["The remaining notes are on the crystal's structure and ground state.", "The magnetic order is undecided, since the lowest states are too close to rank with confidence."]}, "run_times": {"this_property": ["Our DFT code, r²SCAN+rVV10 single point with Bader charges (12 atoms, 160 k-points, spin-polarised): 1.8 min on 16 vCPUs (Intel Xeon)."]}}